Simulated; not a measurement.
{"formula": "Cu2CdGeS4", "space_group": "Pmn2_1", "property": "phonon spectrum", "method": {"name": "harmonic phonons by finite displacements in r²SCAN", "program": "The DFT code for the forces and phonopy 4.13 for the interpolation, with our own scripts for the force constants and sums", "known_error": "In our tests of r²SCAN on insulators without moments, the highest optical frequency at Γ, without any longitudinal shift, was typically 1.3% from the measured one (91 crystals) and the entropy at 298 K 1.2% (62), with nine in ten within about 6 and 4%, but one soft polar mode was 30% too low."}, "notes": ["The force constants are from frozen waves at 8 distinct wavevectors, on a superlattice that is at least 12 Å across.", "The LO–TO splitting is from Born charges and ε∞ found by perturbation theory with r²SCAN.", "The optical frequencies at Γ are without the shift of the longitudinal modes.", "The sums over the modes are given whether or not the crystal survives to each temperature, and leave out anharmonicity and thermal expansion.", "An instability between the calculated wavevectors could be missed, as could a weak one to a uniform strain.", "The Debye temperature is that of a Debye spectrum with the same mean frequency, and can lie far from the usual one, which rests on the sound waves.", "The dispersion's lines are in the reciprocal axes of the conventional cell, and run from Γ up to the wave that doubles the primitive cell. A point with * is interpolated, which is least sure for the lowest branches, and can make a real mode imaginary. At ζ = 0 the longitudinal modes have their shift for that direction.", "Wavevectors q are in the reciprocal axes of the conventional cell.", "The remaining notes are on the crystal's structure and ground state.", "r²SCAN puts Cu's and Ag's filled d levels too high, so such a compound's gap is typically 0.6 to 1.1 eV too narrow, and can close."], "structure": {"cell": {"a": 7.698, "b": 6.536, "c": 6.293}, "sites": [["Cu", "4b", 0.2494, 0.172, 0], ["Cd", "2a", 0, 0.3423, 0.498], ["Ge", "2a", 0, 0.6776, 0.9958], ["S", "2a", 0, 0.3451, 0.9027], ["S", "2a", 0, 0.7047, 0.3523], ["S", "4b", 0.2304, 0.8449, 0.863]], "relaxed_in": "r²SCAN", "starting_structure": "a measured one from the Crystallography Open Database"}, "values": {"has_imaginary_modes": false, "highest_frequency_cm-1": 396, "optical_frequencies_at_gamma_cm-1": [49, 56, 60, 61, 69, 75, 77, 81, 82, 93, 96, 100, 109, 109, 129, 145, 149, 152, 153, 163, 170, 234, 244, 248, 252, 253, 259, 262, 269, 276, 276, 284, 284, 291, 294, 295, 295, 337, 337, 365, 366, 368, 368, 373, 388], "highest_longitudinal_frequency_at_gamma_cm-1": 396, "frequencies_at_zone_boundary_cm-1": {"q = (0, 1/2, 0)": [44, 47, 49, 56, 57, 60, 62, 66, 70, 74, 80, 93, 97, 101, 102, 105, 105, 119, 147, 152, 155, 157, 166, 166, 234, 246, 249, 255, 256, 260, 260, 264, 274, 281, 282, 282, 284, 292, 293, 298, 339, 339, 366, 366, 368, 369, 381, 396], "q = (1/2, 0, 0)": [46, 46, 48, 48, 66, 66, 75, 75, 82, 82, 93, 93, 94, 94, 100, 100, 110, 110, 146, 146, 150, 150, 165, 165, 247, 247, 255, 255, 256, 256, 264, 264, 276, 276, 284, 284, 289, 289, 298, 298, 335, 335, 366, 366, 369, 369, 388, 388], "q = (0, 0, 1/2)": [47, 47, 49, 49, 61, 61, 62, 62, 75, 75, 78, 78, 96, 96, 98, 98, 124, 124, 155, 155, 160, 160, 161, 161, 243, 243, 253, 253, 254, 254, 271, 271, 271, 271, 286, 286, 289, 289, 295, 295, 338, 338, 366, 366, 373, 373, 382, 382], "q = (1/2, 1/2, 0)": [55, 55, 58, 58, 65, 65, 70, 70, 77, 77, 89, 89, 101, 101, 106, 106, 116, 116, 143, 143, 153, 153, 166, 166, 244, 244, 247, 247, 266, 266, 268, 268, 271, 271, 283, 283, 285, 285, 293, 293, 336, 336, 365, 365, 374, 374, 387, 387], "q = (0, 1/2, 1/2)": [55, 55, 60, 60, 62, 62, 64, 64, 74, 74, 85, 85, 89, 89, 94, 94, 131, 131, 153, 153, 161, 161, 165, 165, 245, 245, 254, 254, 258, 258, 264, 264, 273, 273, 277, 277, 287, 287, 301, 301, 340, 340, 367, 367, 372, 372, 384, 384], "q = (1/2, 1/2, 1/2)": [57, 57, 62, 62, 70, 70, 72, 72, 78, 78, 89, 89, 91, 91, 96, 96, 133, 133, 154, 154, 157, 157, 163, 163, 245, 245, 254, 254, 265, 265, 269, 269, 272, 272, 276, 276, 288, 288, 290, 290, 337, 337, 370, 370, 375, 375, 380, 380], "q = (1/2, 0, 1/2)": [58, 58, 60, 60, 65, 65, 71, 71, 74, 74, 90, 90, 94, 94, 100, 100, 126, 126, 149, 149, 156, 156, 163, 163, 249, 249, 253, 253, 257, 257, 267, 267, 278, 278, 282, 282, 289, 289, 291, 291, 337, 337, 368, 368, 370, 370, 384, 384]}, "dispersion_cm-1": {"(ζ, 0, 0)": {"ζ = 0": [0, 0, 0, 50, 57, 60, 63, 69, 75, 78, 81, 82, 93, 96, 100, 109, 109, 129, 145, 149, 152, 155, 163, 170, 234, 244, 252, 253, 254, 262, 265, 269, 276, 278, 284, 285, 294, 294, 295, 295, 337, 337, 367, 367, 368, 373, 383, 388], "ζ = 1/4*": [25, 25, 52, 58, 60, 64, 66, 70, 72, 78, 80, 86, 95, 95, 102, 106, 109, 122, 145, 149, 152, 152, 163, 168, 240, 246, 252, 254, 255, 260, 264, 266, 276, 277, 286, 287, 289, 290, 297, 297, 336, 336, 366, 367, 369, 371, 386, 388], "ζ = 1/2": [46, 46, 48, 48, 66, 66, 75, 75, 82, 82, 93, 93, 94, 94, 100, 100, 110, 110, 146, 146, 150, 150, 165, 165, 247, 247, 255, 255, 256, 256, 264, 264, 276, 276, 284, 284, 289, 289, 298, 298, 335, 335, 366, 366, 369, 369, 388, 388]}, "(0, ζ, 0)": {"ζ = 0": [0, 0, 0, 50, 57, 60, 61, 69, 75, 77, 81, 82, 93, 96, 100, 109, 109, 129, 147, 149, 152, 153, 163, 170, 234, 244, 248, 252, 253, 259, 262, 276, 276, 278, 284, 287, 291, 294, 295, 297, 337, 339, 365, 367, 368, 371, 373, 396], "ζ = 1/4*": [28, 28, 50, 56, 57, 62, 63, 69, 73, 73, 81, 81, 93, 94, 101, 107, 107, 127, 147, 152, 152, 155, 163, 169, 235, 245, 247, 254, 255, 257, 262, 268, 276, 280, 282, 283, 291, 292, 295, 297, 338, 339, 366, 367, 368, 368, 378, 396], "ζ = 1/2": [44, 47, 49, 56, 57, 60, 62, 66, 70, 74, 80, 93, 97, 101, 102, 105, 105, 119, 147, 152, 155, 157, 166, 166, 234, 246, 249, 255, 256, 260, 260, 264, 274, 281, 282, 282, 284, 292, 293, 298, 339, 339, 366, 366, 368, 369, 381, 396]}, "(0, 0, ζ)": {"ζ = 0": [0, 0, 0, 50, 57, 60, 61, 69, 76, 77, 81, 82, 93, 96, 100, 109, 109, 129, 145, 149, 152, 153, 163, 170, 234, 248, 248, 252, 253, 259, 269, 276, 276, 276, 284, 285, 291, 294, 295, 299, 337, 337, 365, 367, 368, 368, 386, 388], "ζ = 1/4*": [28, 29, 51, 57, 59, 61, 64, 67, 74, 74, 77, 78, 90, 95, 98, 103, 106, 132, 149, 154, 155, 157, 163, 166, 237, 247, 249, 252, 255, 258, 269, 272, 273, 274, 285, 286, 293, 293, 295, 295, 334, 339, 366, 367, 370, 371, 383, 386], "ζ = 1/2": [47, 47, 49, 49, 61, 61, 62, 62, 75, 75, 78, 78, 96, 96, 98, 98, 124, 124, 155, 155, 160, 160, 161, 161, 243, 243, 253, 253, 254, 254, 271, 271, 271, 271, 286, 286, 289, 289, 295, 295, 338, 338, 366, 366, 373, 373, 382, 382]}}, "density_of_states": {"bin_width_cm-1": 20, "percent_of_modes": [0, 1, 7, 14, 9, 4, 2, 8, 5, 0, 0, 1, 11, 10, 12, 0, 4, 0, 9, 4]}, "mean_frequency_cm-1": 200, "mean_frequency_by_element_cm-1": {"Cu": 114, "Cd": 97, "Ge": 204, "S": 268}, "debye_temperature_of_the_mean_frequency_K": 384, "widest_gap_cm-1": 64, "branch_groups": [{"branches": 18, "range_cm-1": [0, 133], "kinetic_energy_percent": {"Cu": 49, "Cd": 27, "S": 15}}, {"branches": 6, "range_cm-1": [143, 170], "kinetic_energy_percent": {"Ge": 39, "Cu": 35, "S": 18}}, {"branches": 16, "range_cm-1": [234, 301], "kinetic_energy_percent": {"S": 88}}, {"branches": 2, "range_cm-1": [334, 341], "kinetic_energy_percent": {"S": 98}}, {"branches": 6, "range_cm-1": [365, 396], "kinetic_energy_percent": {"S": 72, "Ge": 28}}], "zero_point_energy_meV_per_atom": 37.2, "vibrational_free_energy_meV_per_atom": {"50 K": 37, "100 K": 33, "200 K": 14, "298 K": -14, "600 K": -142, "1000 K": -371}, "vibrational_entropy_J_per_K_mol_atoms": {"50 K": 4.2, "100 K": 11.3, "200 K": 23.3, "298 K": 31.9, "600 K": 48.5, "1000 K": 61.0}, "isochoric_heat_capacity_J_per_K_mol_atoms": {"50 K": 7.1, "100 K": 13.7, "200 K": 20.4, "298 K": 22.7, "600 K": 24.3, "1000 K": 24.7}, "isochoric_specific_heat_at_298_K_J_per_g_K": 0.412, "mean_on_site_force_constant_N_per_m": {"Cu": 61, "Cd": 91, "Ge": 235, "S": 150}, "rms_displacement_along_one_axis_at_298_K_Å": {"Cu": 0.126, "Cd": 0.12, "Ge": 0.088, "S": 0.098}, "rms_displacement_along_one_axis_at_0_K_Å": {"Cu": 0.053, "Cd": 0.046, "Ge": 0.041, "S": 0.05}, "rms_displacement_by_axis_at_298_K_Å": {"Cu": {"a": 0.127, "b": 0.128, "c": 0.121}, "Cd": {"a": 0.119, "b": 0.125, "c": 0.117}, "Ge": {"a": 0.089, "b": 0.088, "c": 0.086}, "S": {"a": 0.099, "b": 0.099, "c": 0.095}}}, "measured": ["Measured: highest zone-centre phonon 388 cm⁻¹ (powder, 295 K, micro-Raman)."], "ground_state": {"method": "r²SCAN", "program": "dft", "energy_above_hull_meV_per_atom": 0, "magnetic_order": "none"}, "notes_on_the_results": {"notes": ["The zone's boundary is listed only where a wave doubles the cell. The softest mode there has 40% of its kinetic energy on Cd, 32% on Cu and 22% on S, and moves the atoms mostly along a. Cd moves furthest."]}, "run_times": {"this_property": ["r²SCAN single point (16 atoms, 192 k-points): 63 s on 4 vCPUs (AMD EPYC).", "r²SCAN single point, 118 runs: from 17 s (16 atoms, 192 k-points) to 2.6 min (32 atoms, 96 k-points) on 16 vCPUs, summing to 1.9 h.", "r²SCAN DFPT permittivity and Born charges with their ground state (16 atoms, 72 k-points, 504-point k-mesh for the density and further k-points of its own for the field's response): 3.6 min on 16 vCPUs (AMD EPYC).", "phonopy, phonon spectrum and thermal properties from given force constants (16 atoms): 3 s on 4 vCPUs (AMD EPYC).", "phonopy, phonon density of states from given force constants (16 atoms): 2 s on 4 vCPUs (Intel Xeon).", "phonopy, phonon dispersion from given force constants (16 atoms): 2 s on 4 vCPUs (Intel Xeon).", "Together these used 31 vCPU-hours."]}}